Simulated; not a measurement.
{"formula": "Y2Be2SiO7", "space_group": "P-42_1m", "property": "electronic permittivity and Born charges", "method": {"name": "HSE06 perturbation theory, with the ions held, on the structure from r²SCAN", "program": "dft", "known_error": "In our tests of HSE06 on 19 crystals without moments, the electronic permittivity was typically 2% from the measured one, and at worst 35% too low."}, "notes": ["The indices and the reflectance, at normal incidence, hold well below the gap and above the vibrations, and the polarisability is by Clausius and Mossotti's relation. A single permittivity is a mean over directions, and the single index and the reflectance follow from the mean electronic permittivity. The principal indices are listed lowest first, and the birefringence is their spread.", "Tensors have x along a and y in the plane of a and b, and a Born tensor is that of the atom at its site's listed position, with a row for each direction of the field. An element's sites are numbered in the structure's order.", "The structure's stability wasn't tested in HSE06.", "The remaining notes are on the crystal's structure and ground state.", "The gap in r²SCAN is typically 20 to 30% too narrow, by our tests."], "structure": {"cell": {"a": 7.285, "c": 4.754}, "sites": [["Y", "4e", 0.1591, 0.6591, 0.4932], ["Be", "4e", 0.3631, 0.8631, 0.0407], ["Si", "2a", 0, 0, 0], ["O", "2c", 0, 0.5, 0.8186], ["O", "4e", 0.3584, 0.8584, 0.7087], ["O", "8f", 0.0814, 0.1626, 0.8007]], "relaxed_in": "r²SCAN", "starting_structure": "a measured one from the Crystallography Open Database"}, "values": {"electronic_permittivity": 3.28, "refractive_index": 1.81, "principal_refractive_indices": [1.788, 1.822, 1.822], "birefringence": 0.034, "reflectance_below_the_gap": 0.083, "electronic_polarisability_Å3_per_formula_unit": 13.0, "electronic_permittivity_tensor": [[3.32, 0, 0], [0, 3.32, 0], [0, 0, 3.2]], "born_charges_e": [{"site": "Y", "mean": 3.69, "tensor": [[3.81, 0.41, -0.07], [0.41, 3.81, -0.07], [-0.17, -0.17, 3.44]]}, {"site": "Be", "mean": 1.81, "tensor": [[1.69, -0.03, -0.01], [-0.03, 1.69, -0.01], [0.12, 0.12, 2.04]]}, {"site": "Si", "mean": 3.36, "tensor": [[3.39, 0.09, 0], [-0.09, 3.39, 0], [0, 0, 3.3]]}, {"site": "O1", "mean": -2.08, "tensor": [[-2.04, 0.07, 0], [0.07, -2.04, 0], [0, 0, -2.15]]}, {"site": "O2", "mean": -2.17, "tensor": [[-2.14, -0.25, 0], [-0.25, -2.14, 0], [0, 0, -2.23]]}, {"site": "O3", "mean": -1.98, "tensor": [[-1.89, -0.22, 0.29], [-0.15, -2.14, 0.22], [0.25, 0.29, -1.91]]}]}, "ground_state": {"method": "r²SCAN", "program": "dft", "energy_above_hull_meV_per_atom": 0, "magnetic_order": "none"}, "run_times": {"this_property": ["HSE06 single point (24 atoms, 8 k-points): 10 s on 16 vCPUs (AMD EPYC).", "HSE06 DFPT permittivity and Born charges with their ground state (24 atoms, 8 k-points, further k-points of its own for the field's response): 42 s on 16 vCPUs (AMD EPYC).", "Together these used 14 vCPU-minutes."]}}